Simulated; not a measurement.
{"formula": "BaPr2Sc2O7", "space_group": "P4_2/mnm", "property": "lattice thermal conductivity", "of": {"temperature_K": 600}, "method": {"name": "the phonons' Boltzmann equation with three-phonon, four-phonon and isotope scattering, and wave-like tunnelling between branches, on forces from r²SCAN", "program": "Our DFT code, phono3py 4.13 and FourPhonon 1.3, with our own scripts for the force constants", "known_error": "In our test of r²SCAN near 300 K on 7 crystals with such strongly damped phonons, it was typically a factor of 1.4 from the measured value, and mostly too low."}, "notes": ["The crystal is taken as perfectly ordered, and any mixing of its elements on one kind of site, as in a solid solution, would usually lower the conductivity, and greatly if their masses differ widely.", "The conductivity is a mean over directions, for the perfect lattice as it is at 0 K, whether or not that survives to this temperature.", "The force constants were fitted to the forces in 30 randomly displaced supercells, with Born charges found by perturbation theory in our DFT code with r²SCAN.", "The strongest bonds set the cubic forces' share, which says little of a loosely held atom.", "The carriers' medians are weighted by the heat that each mode carries, and that of the free path needn't be the product of the other two. These medians follow whichever modes still carry the heat, so more scattering can raise them.", "Branches are counted from the lowest at each wavevector.", "The phonons' mesh has 75 wavevectors, and a listed mode's share of the heat is that of all its equivalent wavevectors together. The modes nearest Γ also stand for the longer waves that the mesh misses, so their shares, and those of the lowest frequencies, depend on the mesh.", "Tunnelling between branches is in the conductivity, and is left out of the shares of the heat and of the medians.", "The 4f levels of Pr, which scatter phonons and hold heat in a real crystal, are left out.", "Wavevectors q are in the reciprocal axes of the conventional cell.", "Our tests of these vibrations against measurement had no crystal with a partly filled 4f shell in the core.", "The remaining notes are on the crystal's structure and ground state.", "Pr is calculated as trivalent, with its 4f electrons held in the core, so their moment and levels are left out. Its PAW file is pslibrary's, regenerated with an added f projector that was set by agreement with VASP.", "Pr's filled 4f level can really lie above the anions' bands, and narrow the gap greatly.", "The gap in r²SCAN is usually too narrow, unless a real 4f level lies inside it."], "caution": "Some of these results are doubtful; see the notes after them.", "values": {"conductivity_W_per_m_K": 2.3, "conductivity_by_axis_W_per_m_K": {"a": 2.3, "b": 2.3, "c": 2.3}, "isotopically_pure_conductivity_W_per_m_K": 2.3, "conductivity_in_100_nm_grains_W_per_m_K": 2.0, "conductivity_by_axis_within_one_100_nm_grain_W_per_m_K": {"a": 2.0, "b": 2.0, "c": 1.8}, "frequency_below_which_heat_is_carried_in_100_nm_grains_cm-1": {"50%": 56, "90%": 303}, "percent_of_heat_by_the_lowest_three_branches_in_100_nm_grains": 50, "lattice_thermal_diffusivity_mm2_per_s": 0.85, "isochoric_heat_capacity_MJ_per_m3_K": 2.72, "heat_carriers": {"median_free_path_nm": 22, "median_speed_km_per_s": 3.0, "median_lifetime_ps": 7.7, "percent_of_heat_capacity_that_carries_half_the_heat": 0.39}, "frequency_below_which_heat_is_carried_cm-1": {"50%": 50, "90%": 250}, "percent_of_heat_by_frequency_cm-1": {"0 to 50": 49, "50 to 100": 34, "100 to 150": 3, "150 to 200": 2, "200 to 250": 3, "250 to 300": 2, "300 to 350": 2, "350 to 400": 3, "over 400": 3}, "percent_of_heat_by_branch": {"1": 21, "2": 30, "3": 8, "4": 6, "5": 4, "6": 10, "7 to 144": 22}, "modes_that_carry_the_most_heat": [{"branch": 2, "at": "q = (1/5, 0, 0)", "equivalent_wavevectors": 4, "frequency_cm-1": 41, "speed_km_per_s": 3.3, "lifetime_ps": 17, "percent_of_heat": 9.6}, {"branch": 2, "at": "q = (1/5, 0, 1/3)", "equivalent_wavevectors": 8, "frequency_cm-1": 44, "speed_km_per_s": 3.0, "lifetime_ps": 10, "percent_of_heat": 7.7}, {"branch": 1, "at": "q = (1/5, 0, 1/3)", "equivalent_wavevectors": 8, "frequency_cm-1": 41, "speed_km_per_s": 2.8, "lifetime_ps": 8.9, "percent_of_heat": 6.0}, {"branch": 1, "at": "q = (1/5, 0, 0)", "equivalent_wavevectors": 4, "frequency_cm-1": 40, "speed_km_per_s": 3.1, "lifetime_ps": 12, "percent_of_heat": 5.7}, {"branch": 3, "at": "q = (0, 0, 1/3)", "equivalent_wavevectors": 2, "frequency_cm-1": 34, "speed_km_per_s": 6.2, "lifetime_ps": 16, "percent_of_heat": 5.1}, {"branch": 2, "at": "q = (0, 0, 1/3)", "equivalent_wavevectors": 2, "frequency_cm-1": 20, "speed_km_per_s": 3.5, "lifetime_ps": 45, "percent_of_heat": 4.9}, {"branch": 1, "at": "q = (0, 0, 1/3)", "equivalent_wavevectors": 2, "frequency_cm-1": 20, "speed_km_per_s": 3.5, "lifetime_ps": 45, "percent_of_heat": 4.9}, {"branch": 6, "at": "q = (1/5, 0, 1/3)", "equivalent_wavevectors": 8, "frequency_cm-1": 72, "speed_km_per_s": 4.0, "lifetime_ps": 3.7, "percent_of_heat": 4.8}], "heat_capacity_weighted_anharmonic_linewidth_percent_of_frequency": 5.9, "cubic_forces_at_classical_thermal_displacements_percent_of_harmonic": 20, "four_phonon_percent_of_heat_carrying_phonons_scattering": 9, "tunnelling_percent_of_conductivity": 35}, "structure": {"cell": {"a": 5.812, "c": 20.51}, "sites": [["Ba", "4f", 0.2408, 0.2408, 0], ["Pr", "8j", 0.2278, 0.2278, 0.1836], ["Sc", "8j", 0.2436, 0.2436, 0.3996], ["O", "4e", 0, 0, 0.0939], ["O", "4e", 0, 0, 0.3736], ["O", "4g", 0.283, 0.717, 0], ["O", "8h", 0, 0.5, 0.1116], ["O", "8j", 0.3087, 0.3087, 0.2918]], "relaxed_in": "r²SCAN", "starting_structure": "a calculated one from the Materials Project"}, "ground_state": {"method": "r²SCAN", "program": "our DFT code", "energy_above_hull_meV_per_atom": 0, "magnetic_order_without_4f_moments": "none"}, "notes_on_the_results": {"notes": ["The conductivity would be 7% higher without four-phonon scattering, and unchanged in the relaxation-time approximation.", "Our own correction for the longest sound waves, which phono3py's mesh samples poorly, gives 10% of the conductivity.", "The grains' walls are taken to scatter every phonon. The conductivity in grains includes 0.82 W/(m K) of tunnelling, which was calculated again with the walls' scattering added to the modes' widths. The values by axis within one grain include tunnelling.", "Tunnelling isn't calculated again for the mean values without four-phonon scattering and with one isotope of each element, but is held at 0.82 W/(m K).", "By the fitted force constants, the lowest optical mode at Γ is 53 cm⁻¹, moving the atoms mostly perpendicular to c, with 58% of its kinetic energy on Ba, 19% on Pr, 12% on Sc and 11% on O; and the lowest mode of the waves that double the cell, at Z, is 29 cm⁻¹, moving the atoms mostly perpendicular to c, with 46% of its kinetic energy on Pr, 24% on Ba, 17% on O and 14% on Sc. Under 40 cm⁻¹ the fit can be off by tens of cm⁻¹, and can hide a weak instability. A mode can be low because its atoms are heavy, so these shares needn't show which atom is held most loosely.", "At 600 K its phonons are strongly damped. Heat then also shifts their frequencies, which is left out, and can change the value by a third or more.", "A separate calculation of its harmonic spectrum, by frozen waves, found no imaginary mode at its own wavevectors."]}, "run_times": {"this_property": ["Drawing of randomly displaced supercells: 6 s on 4 vCPUs (AMD EPYC).", "Our DFT code, r²SCAN single point, 34 runs: from 20 s (144 atoms, 2 k-points) to 1.8 min (240 atoms, 3 k-points) on 16 vCPUs, summing to 29 min.", "Our DFT code, r²SCAN DFPT permittivity and Born charges with their ground state (48 atoms, 16 k-points, 16-point k-mesh for the field's response in a reduced basis): 8.1 min on 16 vCPUs (Intel Xeon).", "phono3py and FourPhonon, phonon Boltzmann transport with three-phonon scattering and randomly sampled four-phonon processes, after a fit of force constants to given forces (48 atoms, 75 three-phonon q-points): 6.7 min on 16 vCPUs (AMD EPYC).", "Together these used 12 vCPU-hours."]}}